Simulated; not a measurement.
{"formula": "Y12Fe6Zn", "space_group": "Im-3", "property": "magnetic ground state among collinear orders", "method": {"name": "r²SCAN", "program": "dft", "known_error": "On metals of V to Ni other than oxides and halides in our tests, it told rightly whether a magnet has a net moment or is an antiferromagnet in 82 of 96, made strong magnets' net moments 14% too large on average, and gave moments to 13 of 22 that have no magnetic order. Its competing phases and elements may have used any of our builds. Put on one zero, their energies agreed within 0.13 meV per atom in nine of ten, but about one magnetic run in fifty ended in another state."}, "notes": ["The moments are spins alone, and a site's is that within a sphere whose radius is about 0.4 of its atom's shortest bond.", "Moments that are too large can reverse the polarisation's sign, as they do in iron.", "r²SCAN puts the magnetic metals Cr, Fe and Co too low in energy beside many of their compounds, so one that has been made can seem unstable, most of all where that element is among its competing phases.", "In our tests r²SCAN made most magnetic metals' net moments too large, a few by over half. A weak moment can be several times too large, and even a large one may not be real."], "caution": "Some of these results are doubtful; see the notes after them.", "structure": {"cell": {"a": 9.788}, "sites": [["Y", "24g", 0, 0.1922, 0.2942], ["Fe", "12e", 0.1119, 0, 0.5], ["Zn", "2a", 0, 0, 0]], "relaxed_in": "r²SCAN", "starting_structure": "a guess, made by putting other elements into a known structure and scaling its cell"}, "values": {"magnetic_order": "ferromagnetic", "kind_of_order_is_decided_in_this_method": true, "net_moment_μB_per_formula_unit": 8.83, "magnetisation_T": 0.22, "site_moments_μB": {"Y": -0.15, "Fe": 2.26}, "spin_polarisation_at_fermi_level_percent": -1, "list_of_orders": [{"order": "parallel spins", "energy_meV_per_magnetic_atom": 0}, {"order": "spins opposed in none of the Fe–Fe pairs at 2.19 Å, 1/3 at 3.95 Å and all at 7.43 Å", "energy_meV_per_magnetic_atom": 43}, {"order": "spins opposed in none of the Fe–Fe pairs at 2.19 Å, 2/3 at 3.95 Å and none at 7.43 Å", "energy_meV_per_magnetic_atom": 78}, {"order": "spins opposed in none of the Fe–Fe pairs at 2.19 Å, all at 3.95 Å and all at 7.43 Å", "energy_meV_per_magnetic_atom": 135}, {"order": "spins opposed in all of the Fe–Fe pairs at 2.19 Å, half at 3.95 Å and all at 7.43 Å", "energy_meV_per_magnetic_atom": 254}]}, "ground_state": {"method": "r²SCAN", "program": "dft", "energy_above_hull_meV_per_atom": 111}, "notes_on_the_results": {"notes": ["By their coarse meshes of k-points, the list's energies can be several meV off.", "The polarisation is averaged over about 0.1 eV, and is negative since it favours the minority spin.", "This is the lowest state found from 12 collinear starts. The list's distances and energies, per Fe, are from rougher runs with fewer k-points, on the structure relaxed from parallel spins. With the two compared states relaxed and with the full k-points, the best other state lies 39 meV per Fe higher. The list leaves out further states, from +260 up."]}}